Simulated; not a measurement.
{"formula": "TaSe2", "space_group": "P6_3/mmc", "property": "orbital make-up of the electronic states", "method": {"name": "r²SCAN+rVV10, with Löwdin's projections of the states", "program": "our DFT code", "known_error": "In our tests on 61 crystals, our DFT code and VASP agreed within 0.05 eV on a centre and 1 point on a share nine times in ten, but another choice of orbitals often changes a share by 10 to 60% of itself, and typically moves a centre by 0.1 eV, or by 0.3 for an early metal's d and 0.7 for a metal's p."}, "notes": ["Our DFT code projects the states on free atoms' orbitals, made orthogonal by Löwdin's method, and our own script averages over energy, so counts and shares are approximate.", "A shell's centre is the mean energy of the middle 80% of its filled states, over all its element's atoms, and its marks are the means around their 10% and 90% points. Its count includes its share of the bonds, so a formally empty shell has one too.", "Energies are from the valence-band top, and states are counted down to −17 eV. A shell may have gaps between its marks, so its centre is a mean and needn't be a level. Weight in a distant band can pull a mark far out, and the centre too.", "The shares of the highest filled and the lowest empty state are means over any states that are degenerate with them. Those within 0.3 eV can differ, since a flatter band nearby can outweigh that state.", "The rest of the states lies in shells that aren't named, such as most elements' outer s, or in no orbital, as between the atoms. Most metals' empty p shells aren't projected on, so their neighbours' counts and shares take in part of that weight.", "These states are calculated without spin–orbit coupling, which would split Se 4p and Ta 5d, and could mix or swap the make-up of the band edges.", "The remaining notes are on the crystal's structure and ground state.", "The ground state's band edges weren't searched for again with spin–orbit coupling, so its gap with that may be too wide. The ground state's two gaps alone don't show whether spin–orbit coupling has inverted the bands.", "The magnetic orders were compared without spin–orbit coupling, which is strong on Ta, and can change which is lowest.", "r²SCAN+rVV10 can choose the wrong magnetic order, or give one to a crystal that really has none."], "caution": "The crystal's structure or ground state is in some doubt; see the notes after the results.", "structure": {"cell": {"a": 3.453, "c": 12.928}, "sites": [["Ta", "2b", 0, 0, 0.25], ["Se", "4f", "1/3", "2/3", 0.1211]], "relaxed_in": "r²SCAN+rVV10", "starting_structure": "a measured one from the Crystallography Open Database"}, "values": {"filled_shells": {"Ta 5d": {"electrons_per_atom": 3.9, "centre_eV": null, "lower_mark_eV": null, "upper_mark_eV": -0.3}, "Se 4p": {"electrons_per_atom": 4.3, "centre_eV": -3.04, "lower_mark_eV": -5.2, "upper_mark_eV": -1.2}}, "shares_within_0.3_eV_of_the_valence_band_top_percent": {"Ta 5d": 70, "Se 4p": 25, "the rest": 5}, "shares_within_0.3_eV_of_the_conduction_band_bottom_percent": {"Ta 5d": 77, "Se 4p": 18, "the rest": 5}, "shares_of_the_highest_filled_state_percent": {"Ta 5d": 71, "Se 4p": 24, "the rest": 5}, "shares_of_the_lowest_empty_state_percent": {"Ta 5d": 79, "Se 4p": 15, "the rest": 6}}, "ground_state": {"method": "r²SCAN+rVV10", "program": "our DFT code", "energy_above_hull_meV_per_atom": 0, "magnetic_order": "antiferromagnetic"}, "notes_on_the_results": {"notes": ["Part of Ta 5d lies far down, among the s bands, which pull its lower mark down to −8.6 eV, and can pull its centre too, which comes out at −2.87 eV, so neither is given as a value.", "The remaining notes are on the crystal's structure and ground state.", "Calculated moments can open a gap as narrow as this crystal's in one that is really a metal, as r²SCAN's do in TaSe₂, though a real gap may also be wider."]}, "run_times": {"this_property": ["Our DFT code, r²SCAN+rVV10 single point with density of states (24 atoms, 81 k-points, 400-point k-mesh for the density of states, spin-polarised): 73 s on 16 vCPUs (AMD EPYC)."]}}